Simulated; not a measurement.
{"formula": "MgFeSi2O6", "space_group": "C2/c", "property": "effective masses", "method": {"name": "r²SCAN+U without spin–orbit coupling or phonons, as the bare bands' conductivity masses, averaged over each edge's carriers at 300 K", "program": "The DFT code and BoltzTraP2 26.3.1"}, "notes": ["A carrier's mass is the harmonic mean over directions.", "The distance to the next band is the least at one k-point, among the states within 0.1 eV of the edge.", "The moments are held in their order, which a real crystal may have lost at 300 K. Another order, even of nearly the same energy, can halve or double a heavy mass.", "Values are capped at 50 mₑ. A heavier mass is only rough, and the interpolation's noise can make it far too light.", "These masses can depend strongly on the U, and with the same U two codes differed by a quarter in one of our tests. Real carriers in such a crystal may hop as small polarons, which are left out.", "The remaining notes are on the crystal's structure and ground state.", "In our tests on oxides, the gap in r²SCAN with a U missed measured ones by 0.5 eV on average, and was about as often too wide as too narrow.", "r²SCAN+U can choose the wrong magnetic order, or give one to a crystal that really has none."], "caution": "Some of these results are doubtful; see the notes after them.", "structure": {"cell": {"a": 10.073, "b": 8.881, "c": 5.358, "beta": 112.02}, "sites": [["Mg", "4e", 0, 0.2385, 0.25], ["Fe", "4e", 0, 0.5969, 0.25], ["Si", "8f", 0.2063, 0.0883, 0.6959], ["O", "8f", 0.1184, 0.2418, 0.6494], ["O", "8f", 0.121, 0.404, 0.1765], ["O", "8f", 0.1523, 0.0288, 0.3779]], "relaxed_in": "r²SCAN+U (U = 2.5 eV on Fe)", "starting_structure": "a calculated one from the Alexandria database"}, "values": {"electron_mass_mₑ": 0.45, "electron_masses_by_direction_mₑ": {"at 7° from the normal to the ab plane": 0.42, "along b": 0.45, "at 7° from a": 0.48}, "electron_density_of_states_mass_mₑ": 0.44, "effective_density_of_conduction_states_at_300_K_per_cm3": 7.4e+18, "distance_to_the_next_conduction_band_of_its_spin_eV": 0.22, "hole_mass_mₑ": 29, "hole_masses_by_direction_mₑ": {"along c": 11, "along b": "over 50", "normal to the bc plane": "over 50"}, "hole_density_of_states_mass_mₑ": 14, "effective_density_of_valence_states_at_300_K_per_cm3": 1.3e+21, "distance_to_the_next_valence_band_of_its_spin_eV": 0.02}, "ground_state": {"method": "r²SCAN+U", "program": "dft", "energy_above_hull_meV_per_atom": 32, "magnetic_order": "antiferromagnetic"}, "notes_on_the_results": {"notes": ["Holes: 10.6 mₑ along c, 110 along b and 1500 normal to the bc plane, with a harmonic mean of 28.7. Their density-of-states mass, with all bands and valleys, is 13.7 mₑ. At the edge's own wavevector, the next band of its spin lies 0.23 eV lower. Among the states within 0.1 eV of the edge, that vertical distance falls to about 0.02 eV.", "The magnetic cell is twice as large as the crystal's primitive cell. That folds the bands, so the next band can be the same one, brought from another wavevector.", "The remaining notes are on the crystal's structure and ground state.", "The crystal lies 32 meV per atom above another structure of this formula, one from the Materials Project in space group Pbca."], "on_the_method": {"known_error": "We have no test on magnets or on bands as narrow as its holes', whose masses depend strongly on the functional and the U, and whose real carriers often hop as small polarons."}}, "run_times": {"this_property": ["r²SCAN+U single point with band energies, 5 runs (40 atoms, 112 k-points, spin-polarised): from 49 s (bands at 46 k-points) to 2.9 min (bands at 320 k-points) on 16 vCPUs (AMD EPYC), summing to 8.3 min.", "BoltzTraP2, band interpolation and Boltzmann transport (40 atoms, 10 bands, 314 irreducible k-points): 5 s on 4 vCPUs (AMD EPYC).", "Together these used 2.2 vCPU-hours."]}}